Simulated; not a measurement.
{"formula": "ZnBe2Se3", "space_group": "Cc", "property": "point defect", "of": {"defect": "Al on Zn's site"}, "method": {"name": "r²SCAN supercell at one k-point, searched from several starting structures in PBEsol, corrected for its size, and set against HSE06's band edges", "program": "VASP 6.6.1, with our DFT code for the band edges and the permittivity, and pydefect 0.10.1 for the correction", "known_error": "Twenty donors' levels were 0.15 eV from measured ones on average, but the seven deeper than 0.1 eV were 0.4 off and the worst 1.4; formation energies were 0.5 eV off for Schottky and Frenkel pairs, nearly all in halides, and a like calculation of neutral oxygen vacancies was 0.8 eV off."}, "notes": ["Charges from +1 to −1 were calculated, in a supercell of 48 atoms whose images lie 9.9 Å apart. There, at one mean-value k-point, away from Γ, VASP relaxed twelve defect structures with PBEsol, and then, with r²SCAN, the best at each charge that the defect held. A relaxation stops, often at its first step in the second functional, once it is predicted to gain under 4 meV more in the first or 8 meV in the second, and that gain is counted. One that runs out of steps may have up to 50 meV left. The size correction (after Kumagai and Oba) uses a static permittivity of 8.2 to 8.3 by axis.", "The remaining notes are on the crystal's structure and ground state.", "The gap in r²SCAN is typically 20 to 30% too narrow, by our tests."], "caution": "Some of these results are doubtful; see the notes after them.", "values": {"host_band_gap_eV": 3.53, "stable_charges": null, "transition_levels": [{"charges": "+1/0", "above_valence_band_eV": null, "below_conduction_band_eV": null}, {"charges": "0/-1", "above_valence_band_eV": null, "below_conduction_band_eV": null}], "formation_energy_with_fermi_level_at_valence_band_top_eV": {"+1": -1.5, "0": null, "-1": 4.94}, "formation_energy_with_fermi_level_in_mid_gap_eV": 0.26, "growth_for_these_energies": {"favours_the_defect": "most", "chemical_potentials_from_elements_at_0_K_eV": {"Al": -0.07, "Zn": 0.0}, "in_equilibrium_with": ["the phases into which the crystal would decompose, in its place", "elemental Zn", "solid ZnSe from the Materials Project", "solid ZnAl₂Se₄ from the Materials Project"]}, "unpaired_electrons": {"+1": 0, "0": 1, "-1": 0}}, "structure": {"cell": {"a": 6.517, "b": 11.322, "c": 6.505, "beta": 109.1}, "sites": [["Zn", "4a", 0, 0.0863, 0], ["Be", "4a", -0.0002, 0.4167, 0.0014], ["Be", "4a", 0.002, 0.2543, 0.502], ["Se", "4a", 0.1047, 0.4183, 0.3682], ["Se", "4a", 0.1349, 0.2621, 0.8701], ["Se", "4a", 0.1394, 0.0951, 0.3934]], "relaxed_in": "r²SCAN", "starting_structure": "a calculated one from the Alexandria database"}, "ground_state": {"method": "r²SCAN", "program": "our DFT code", "energy_above_hull_meV_per_atom": 14, "magnetic_order": "none"}, "notes_on_the_results": {"notes": ["Aligned by the mean electrostatic potential, HSE06's valence-band top lies 0.33 eV below r²SCAN's, and its conduction-band bottom 0.08 eV above r²SCAN's, whose gap is 3.12 eV with the supercell's settings. Unless it is said below, a deep level stays put while those edges move, so its depth changes by that edge's shift.", "At a charge of +1, it has 4 Se at 2.39 Å, where Zn had 4 Se at 2.43 Å. At a charge of −1, it has 3 Se at 2.44 Å and 1 Zn at 2.45 Å, where Zn had 4 Se at 2.43 Å (of which 1 Se is now 3.31 Å away), and lies 1.1 Å off the site. At a charge of 0 the defect has the localised electron. 27% of its orbital is on one Al, with 42% in all on three Se nearby. The Al's 4 bonds to Se, of 2.39 Å, lengthen by between 0.08 and 0.22 Å. The Al moves 0.38 Å relative to those neighbours.", "These energies put the crystal 14 meV per atom above its competing phases of other formulas, which is within the functional's error, so it is taken as level with them, which narrows the chemical potentials' range or fixes them.", "The following capture's numbers are only for information, and aren't settled, since the energy of one of its two charges isn't. At a charge of 0 the defect can capture a hole from the valence-band top, which frees 3.15 eV. The atoms then move, by 4.4 amu^½ Å in mass-weighted distance, and give 0.89 eV to phonons, so the emission peaks at 2.26 eV. Of that relaxation, 0.10 eV is the correction for the cell's size, mostly for the ions' polarisation beyond it. The motion and its forces are only those within the cell. By the forces that set off that motion, the phonons' mean energy is 33 meV, and so the Huang–Rhys factor is 27. That makes the band 0.40 eV wide at half its height in the cold, and 0.54 eV at 300 K. The two states' parabolas cross 1.4 eV up, which is the classical barrier to capture without light. Any error in HSE06's gap passes into these energies.", "At a charge of 0 the electron is loosely trapped. In our tests such ones came out up to 1.1 eV deeper than in HSE06, so that charge's energy and levels aren't settled.", "These numbers aren't settled, and are only for information. The charges that came out stable are +1, 0 and −1. With the Fermi level at the valence-band top, the formation energy came out at 1.65 eV at a charge of 0. A localised carrier's energy is from an orbital of the distorted cell without it, and moves with its band edge from r²SCAN to HSE06. Counted from the valence-band top, the runs put the level (+1/0) at 3.15 eV and the level (0/−1) at 3.29 eV.", "With the Fermi level less than 1.50 eV above the valence-band top its energy is below zero, so it would form until it had pushed the Fermi level back.", "Only the nearest neighbours are listed, so longer bonds may be left out. HSE06 often makes so wide a gap too narrow, by a few tenths of an eV or, in the widest, by over 2 eV, so levels may lie further from one edge or both than is given, and one just inside the true gap may be missed. The edges' error also passes into the formation energies of charged states, and of those with a shallow or localised carrier."]}, "run_times": {"this_property": ["Our DFT code, r²SCAN single point (12 atoms, 36 k-points): 9 s on 4 vCPUs (Intel Xeon 6975P-C).", "Our DFT code, HSE06 single point with band energies (12 atoms, 3×3×3 k-mesh, bands at 3 k-points): 64 s on 16 vCPUs (Intel Xeon Platinum 8488C).", "Our DFT code, r²SCAN single point with band energies (12 atoms, 100 k-points, bands at 4 k-points): 15 s on 4 vCPUs (AMD EPYC 9R14).", "Our DFT code, r²SCAN DFPT Γ-point phonons, permittivity and Born charges with their ground state (12 atoms, 36 k-points, further k-points of its own for the field's response): 31 s on 16 vCPUs (AMD EPYC).", "pydefect, finite-size charge corrections, 15 runs: 1 to 3 s each on 4 vCPUs, summing to 30 s.", "Its runs, timed or not, include those on the perfect crystal, and any on an element, but not those behind its hull of competing phases."]}}